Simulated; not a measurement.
{"formula": "PtRuO4", "space_group": "P2_1/c", "property": "band gap", "method": {"name": "HSE06, without phonons or spin–orbit coupling", "program": "dft", "known_error": "In our one test on a magnet of a 4d or 5d metal HSE06's gap was about 2 eV wider than the measured one, and in 44 magnetic insulators of 3d metals it missed by 0.7 eV on average."}, "notes": ["Whether the gap is direct is judged in the zone of the magnetic cell, which is twice as large as the crystal's primitive cell and folds its bands.", "HSE06 with spin–orbit coupling isn't set up here for magnets.", "Spin–orbit coupling, which is left out, may change this gap.", "The remaining notes are on the crystal's structure and ground state.", "The magnetic orders were compared without spin–orbit coupling, which is strong on Ru, and can change which is lowest.", "r²SCAN can choose the wrong magnetic order, or give one to a crystal that really has none."], "caution": "Some of these results are doubtful; see the notes after them.", "values": {"band_gap_eV": 1.66, "gap_type": "indirect", "least_direct_gap_eV": 1.69, "band_gap_with_spin_orbit_eV": null}, "structure": {"cell": {"a": 5.488, "b": 4.544, "c": 5.486, "beta": 110.19}, "sites": [["Pt", "2a", 0, 0, 0], ["Ru", "2d", 0.5, 0, 0.5], ["O", "4e", 0.1547, 0.1834, 0.3513], ["O", "4e", 0.3511, 0.6909, 0.6546]], "relaxed_in": "r²SCAN", "starting_structure": "a calculated one from the Alexandria database"}, "ground_state": {"method": "r²SCAN", "program": "dft", "energy_above_hull_meV_per_atom": 0, "band_gap_eV": 0.4, "band_gap_with_spin_orbit_eV": 0.4, "magnetic_order": "antiferromagnetic"}, "notes_on_the_results": {"notes": ["HSE06 can hold up moments and open a false gap in a compound of a 4d or 5d metal that is really a metal, as many ruthenates and molybdates are."]}, "run_times": {"this_property": ["HSE06 single point with band energies (24 atoms, 32 k-points, bands at 9 k-points, spin-polarised): 79 s on 16 vCPUs (AMD EPYC)."]}}